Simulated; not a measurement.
{"formula": "MnOF", "space_group": "C2/m", "property": "electric field gradients and quadrupole couplings", "method": {"name": "r²SCAN+U (U = 1.7 eV on Mn)", "program": "dft", "known_error": "In our tests on 74 crystals, none a known magnet or with a U, 83 quadrupole couplings lay typically 10% from the measured ones, but small ones can be far off, and in four salts with nearly degenerate d orbitals Fe's Mössbauer splittings were mostly 1.6 to 3 times too large."}, "notes": ["The gradients are for atoms at rest. Vzz is the tensor's principal value of largest size. A coupling is the size of eQVzz/h, for the isotope's tabulated quadrupole moment Q (Stone, IAEA, INDC(NDS)-0833, 2021). A site's number counts its element's sites in the structure's order.", "The gradients are those of the magnetic state, whose order, uneven filling of the orbitals or slight distortion can give a site a gradient or an asymmetry that the structure's symmetry forbids. Where it makes a site's atoms differ, the largest is given. An NQR line leaves out the hyperfine field of that order, which would split it.", "The remaining notes are on the crystal's structure and ground state.", "In our tests on oxides, the gap in r²SCAN with a U missed measured ones by 0.5 eV on average, and was about as often too wide as too narrow.", "r²SCAN+U can choose the wrong magnetic order, or give one to a crystal that really has none.", "With a U, an order of the d orbitals can distort a crystal far more than it really does."], "caution": "The crystal's structure or ground state is in some doubt; see the notes after the results.", "values": {"sites": {"Mn1": {"Vzz_1e21_V_per_m2": 2.06, "asymmetry": 0.4, "Vzz_axis": "at 87° to its shortest bond (to O)", "isotope": "55Mn", "quadrupole_coupling_size_MHz": 16.4, "highest_NQR_line_MHz": 4.79}, "Mn2": {"Vzz_1e21_V_per_m2": -3.47, "asymmetry": 0.58, "Vzz_axis": "along c", "isotope": "55Mn", "quadrupole_coupling_size_MHz": 27.7, "highest_NQR_line_MHz": 7.85}, "O": {"Vzz_1e21_V_per_m2": -8.71, "asymmetry": 0.3, "isotope": "17O", "quadrupole_coupling_size_MHz": 5.39, "highest_NQR_line_MHz": 1.59}, "F": {"Vzz_1e21_V_per_m2": -8.95, "asymmetry": 0.69}}}, "structure": {"cell": {"a": 7.291, "b": 6.154, "c": 2.985, "beta": 92.3}, "sites": [["Mn", "2a", 0, 0, 0], ["Mn", "2d", 0, 0.5, 0.5], ["O", "4g", 0, 0.3028, 0], ["F", "4i", 0.1884, 0, 0.4759]], "relaxed_in": "r²SCAN+U (U = 1.7 eV on Mn)", "starting_structure": "a calculated one from the Materials Project"}, "ground_state": {"method": "r²SCAN+U", "program": "dft", "energy_above_hull_meV_per_atom": 11, "magnetic_order": "antiferromagnetic", "kind_of_order_is_decided_in_this_method": false}, "notes_on_the_results": {"notes": ["By Löwdin's projections, Mn1's d orbitals hold 4.96 electrons, and dxy + dx²−y² − (dxz + dyz)/2 − dz² is +0.04, with z along the axis of Vzz; Mn2's d orbitals hold 4.99 electrons, and dxy + dx²−y² − (dxz + dyz)/2 − dz² is +0.18, with z along the axis of Vzz. These counts move charge from anions to cations, so they compare only between sites with like neighbours, and to about 0.03 electron. A positive imbalance makes Vzz more positive, but uneven p orbitals, which aren't counted, often outweigh it.", "The remaining notes are on the crystal's structure and ground state.", "The crystal's relaxation began in space group Cmmm with 6 atoms in the primitive cell, and didn't keep that symmetry.", "The magnetic order is undecided, since the lowest states are too close to rank with confidence.", "In rougher runs, whose k-points may differ, another magnetic order has nearly the lowest one's energy, and a gap in r²SCAN+U that is about 0.3 eV wider.", "The electrons with a U may settle in several states, and this is the lowest that a search found in this cell."]}, "run_times": {"this_property": ["r²SCAN+U single point with electric field gradients (12 atoms, 288 k-points, spin-polarised): 24 s on 16 vCPUs (AMD EPYC).", "r²SCAN+U single point (12 atoms, 288 k-points, spin-polarised): 37 s on 16 vCPUs (AMD EPYC).", "Together these used 16 vCPU-minutes."]}}